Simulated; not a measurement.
{"material": "amorphous Sb₃₆Te₃₄Se₃₀", "nominal_atomic_percent": {"Sb": 36.0, "Se": 30.0, "Te": 34.0}, "how_its_cells_were_made": "A learned potential (a NEP) cooled 6 melts of about 100 atoms (starting temperature 1200 K) at 0.7 to 2.1 K/ps, under 0.3 GPa, and another, PET-MAD, annealed them. VASP, in r²SCAN+rVV10 without spin, then relaxed each glass's atoms and volume at 0 K. The melts were cooled under a load, which was chosen to bring six trial glasses near their measured densities. So fast a quench leaves more disorder than a real glass has, and the composition may really crystallise or unmix.", "cells": 6, "density": {"method": "The volume that VASP's r²SCAN+rVV10 gave after the learned potential's quench.", "known_error": "It was about 4% under the measured density in 32 chalcogenide glasses and films.", "g_per_cm3": 5.59}, "thermal_conductivity": {"method": "Calculated by the harmonic theory of Allen and Feldman, in r²SCAN+rVV10 without spin, by our plane-wave PAW DFT code. That relaxed each cell's atoms again at its volume, to 0.003 eV/Å, and found its force constants by perturbation theory, at 300 eV and Γ. They were interpolated to 4×4×4 wavevectors, with the long-ranged forces of the Born charges. Those forces are left out in cells 2, 3 and 6, where the filled and empty levels at that k-point, which may be a defect's, lie within 0.5 eV, and the levels there are smeared by 0.05 eV. A mode's diffusivity sums its couplings to the others by the heat flux, and we gave that sum's delta function a Gaussian's standard deviation of 0.29 to 0.3 meV, which is four spacings of the lower half of the modes. The modes have Bose–Einstein statistics, and the structure is frozen at every temperature. Anharmonicity, the long free paths of sound waves, any electrons' heat and a film's interfaces are left out.", "known_error": "It usually reads low, and it failed its check on changes. For about 35 chalcogenide glasses and films at room temperature, it gave a median of about 0.75 of the measured value, and 0.6 to 1.15 for eight in ten. Most bulk selenides read about 0.7, as did Ge₂Sb₂Te₅, the best-measured film, while one laboratory's films and two Te-rich glasses mostly read high. It followed the changes among bulk Ge–Ga–Se glasses, but among like tellurides it did worse than assuming none. Other temperatures are unchecked, and many such glasses soften or crystallise below 600 K.", "numerical_tests": "In tests on about ten chalcogenide cells, another k-point moved the value at 300 K by up to 4%, and the recommended 500 eV by about 1% at most. Leaving out the Born charges' forces lowered it by 2 to 6%. VASP's force constants, with our own sum, gave 7% more in one cell. Twice the atoms moved GeSe₂'s by −1 ± 3%.", "cautions": ["Some of these results are doubtful; see the notes after them."], "at_300_k_w_per_m_k": 0.167, "its_standard_error_over_the_cells": 0.005, "by_cell_at_300_k_w_per_m_k": {"1": 0.174, "2": 0.166, "3": 0.152, "4": 0.181, "5": 0.175, "6": 0.156}, "thermal_diffusivity_at_300_k_mm2_per_s": 0.137, "by_temperature_w_per_m_k": {"100 K": 0.155, "150 K": 0.162, "200 K": 0.165, "250 K": 0.167, "300 K": 0.167, "400 K": 0.168, "500 K": 0.169, "600 K": 0.169}, "notes_on_the_results": {"cautions": ["In cells 3, 4 and 5, some interpolated modes away from Γ are imaginary, and are left out."]}}, "minimum_thermal_conductivity": {"method": "Cahill and Pohl's formula, for comparison, with the speeds of sound from Voigt's averages of VASP's r²SCAN+rVV10 elastic constants. For those a learned potential proposed how the ions follow a strain.", "known_error": "It reads high. For about 35 chalcogenides, the value at 300 K was a median 1.3 times the measured one, and 1.1 to 2.1 for eight in ten. Such cells' Young's moduli average about 14% under the measured ones, so the speeds are probably a little low.", "longitudinal_and_transverse_speeds_km_per_s": [2.24, 1.15], "at_300_k_w_per_m_k": 0.24, "at_high_temperature_w_per_m_k": 0.25}, "thermodynamics": {"method": "Our harmonic sums over the same r²SCAN+rVV10 modes of our DFT code, at constant volume.", "known_error": "They weren't checked against measurements. They leave out anharmonicity, expansion, the glass transition and the configurational entropy.", "heat_capacity_j_per_g_k": {"100 K": 0.183, "150 K": 0.204, "200 K": 0.212, "250 K": 0.217, "300 K": 0.219, "400 K": 0.221, "500 K": 0.223, "600 K": 0.223}, "vibrational_entropy_at_300_k_j_per_k_and_mole_of_atoms": 48.3, "zero_point_energy_mev_per_atom": 18.8}, "vibrations": {"method": "Our sums over the same harmonic r²SCAN+rVV10 modes and Allen–Feldman diffusivities of our DFT code, with the cells pooled. A participation ratio is 1 where all atoms share a mode's energy equally.", "known_error": "They weren't checked against measurements. In four cells of various glasses, VASP's wavenumbers agreed within about 5 cm⁻¹ (root mean square). So small a cell describes the lowest band poorly, and overstates a localised mode's participation ratio.", "columns": ["per cent of the modes", "their mean diffusivity in mm²/s", "per cent of the conductivity at 300 K", "their mean participation ratio at Γ", "per cent of the infrared intensity at Γ, by the Born charges of cells 1, 4 and 5"], "by_wavenumber_per_cm": {"0 to 20": [3.5, 0.495, 13.1, 0.43, 1.1], "20 to 40": [11.5, 0.284, 24.5, 0.5, 4.5], "40 to 60": [15.3, 0.195, 22.4, 0.49, 7.8], "60 to 80": [14.2, 0.139, 14.6, 0.45, 9.9], "80 to 100": [11.4, 0.105, 8.8, 0.36, 14.9], "100 to 120": [7.3, 0.079, 4.2, 0.24, 13.7], "120 to 140": [7.6, 0.066, 3.6, 0.21, 13.6], "140 to 160": [8.9, 0.063, 4.0, 0.23, 10.6], "160 to 180": [8.0, 0.051, 2.9, 0.19, 11.3], "180 to 200": [5.7, 0.03, 1.2, 0.11, 7.4], "200 to 220": [5.4, 0.016, 0.6, 0.09, 4.4], "220 to 240": [1.2, 0.005, 0.0, 0.05, 0.9]}}, "dielectric_response": {"method": "Perturbation theory in r²SCAN+rVV10 by our DFT code, on one shifted k-point, with the ions' part from the harmonic modes at Γ. One soft mode can dominate that part in a cell, so these are medians over cells 1, 4 and 5.", "known_error": "These weren't checked against measurements, and defect levels in a quenched cell's gap can inflate them. In 99 chalcogenide cells the electronic constant was a median 6% above that of a method in VASP, and the static one 9%. In cells 1, 4 and 5, the program warned that the k-points may be too few for this response.", "electronic_dielectric_constant": 15.5, "static_dielectric_constant": 50.0, "mean_born_charges_e": {"Sb": 3.81, "Se": -2.59, "Te": -1.77}}, "notes_on_the_results": {"remarks": ["2 of the 6 melts showed Bragg peaks at first, and ended amorphous only when cooled again, faster."]}, "run_times": ["r²SCAN+rVV10 relaxation, perturbation theory with a field and Allen–Feldman sums in our DFT code, 3 runs (100 atoms): 3,248 to 3,285 s each on 16 vCPUs (AMD EPYC).", "r²SCAN+rVV10 relaxation, perturbation theory and Allen–Feldman sums in our DFT code, 3 runs (100 atoms): 2,749 to 3,583 s each on 16 vCPUs (AMD EPYC)."]}